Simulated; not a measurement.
{"formula": "Sr2CuRuO6", "space_group": "I4/m", "property": "band gap", "method": {"name": "HSE06, without phonons or spin–orbit coupling", "program": "dft", "known_error": "In our one test on a magnet of a 4d or 5d metal HSE06's gap was about 2 eV wider than the measured one, and in 44 magnetic insulators of 3d metals it missed by 0.7 eV on average."}, "notes": ["Whether the gap is direct is judged in the zone of the magnetic cell, which is twice as large as the crystal's primitive cell and folds its bands.", "The remaining notes are on the crystal's structure and ground state.", "r²SCAN binds monovalent Cu in oxides too weakly against divalent Cu and the metal, by about 0.1 eV for each Cu atom in our test against measurement. So it makes Cu₂O unstable against CuO and Cu, though the real one is stable.", "Without a U, r²SCAN can turn an insulating oxide or halide with moments into a metal.", "r²SCAN can give a metal moments that are too large, or that the real one lacks, and can choose the wrong order."], "caution": "Some of these results are doubtful; see the notes after them.", "values": {"band_gap_eV": 0.84, "gap_type": "indirect", "least_direct_gap_eV": 0.93}, "structure": {"cell": {"a": 5.236, "c": 8.798}, "sites": [["Sr", "4d", 0, 0.5, 0.25], ["Cu", "2a", 0, 0, 0], ["Ru", "2b", 0, 0, 0.5], ["O", "4e", 0, 0, 0.2787], ["O", "8h", 0.1843, 0.3063, 0]], "relaxed_in": "r²SCAN", "starting_structure": "a calculated one from the Alexandria database"}, "ground_state": {"method": "r²SCAN", "program": "dft", "energy_above_hull_meV_per_atom": 38, "band_gap_eV": 0.0, "magnetic_order": "antiferromagnetic"}, "notes_on_the_results": {"notes": ["HSE06 can hold up moments and open a false gap in a compound of a 4d or 5d metal that is really a metal, as many ruthenates and molybdates are.", "The structure was relaxed as a metal's, since r²SCAN leaves it no gap.", "The remaining notes are on the crystal's structure and ground state.", "The ground state leaves out spin–orbit coupling, which is strong on Ru, and can change or remove the moments, and with them the order and any gap."]}, "run_times": {"this_property": ["HSE06 single point with band energies, 3 runs (20 atoms, 63 k-points, spin-polarised): from 67 s to 2.0 min (both of those: bands at 11 k-points) on 16 vCPUs, summing to 4.4 min.", "PBEsol+U single point, 6 runs (20 atoms, 16 k-points, spin-polarised): 9 to 12 s each on 4 vCPUs (AMD EPYC), summing to 64 s.", "PBEsol+U search for the lowest filling of the orbitals (20 atoms, 16 k-points, spin-polarised, light settings): 22 s on 4 vCPUs (AMD EPYC).", "Together these used 76 vCPU-minutes."]}}